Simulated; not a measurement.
{"formula": "Rb2NaGaBi2", "space_group": "Ibam", "property": "Bader charges", "method": {"name": "r²SCAN+rVV10, with Bader's analysis of the density", "program": "our DFT code", "known_error": "In our tests on over 100 crystals, our DFT code's and VASP's mean charges of an element differed by 0.01 e in the median, and by about 0.3 e at most, in perchlorates, where our DFT code's match a calculation with all the electrons."}, "notes": ["A Bader charge is not an oxidation state: in a salt it's usually smaller, and in an alloy it also counts how the atoms share the space.", "Our own script averages the atoms' charges, and gives any maximum of the density on a bond between two like atoms of a non-metal or metalloid to those atoms.", "The values leave out spin–orbit coupling.", "The remaining notes are on the crystal's structure and ground state.", "The ground state's two gaps alone don't show whether spin–orbit coupling has inverted the bands.", "Without spin–orbit coupling, the gap in r²SCAN+rVV10 of a compound of Pb, Bi or Po can be far wider than the real one, as it is in PbTe and Bi₂Te₃.", "With spin–orbit coupling a gap in r²SCAN+rVV10 is usually too narrow, unless the bands are inverted, so it needn't be nearer the real one than the gap without."], "structure": {"cell": {"a": 7.308, "b": 16.317, "c": 7.251}, "sites": [["Rb", "8j", 0.2364, 0.1673, 0], ["Na", "4a", 0, 0, 0.25], ["Ga", "4b", 0.5, 0, 0.25], ["Bi", "8j", 0.2077, 0.4037, 0]], "relaxed_in": "r²SCAN+rVV10", "starting_structure": "a calculated one, made by putting other elements into a structure from the Materials Project or the Crystallography Open Database and relaxing it with the learned potential PET-OMat"}, "values": {"mean_charges_e": {"Rb": 0.72, "Na": 0.78, "Ga": 0.2, "Bi": -1.2}, "mean_basin_volumes_Å3": {"Rb": 33.1, "Na": 10.9, "Ga": 22.2, "Bi": 58.4}}, "ground_state": {"method": "r²SCAN+rVV10", "program": "our DFT code", "energy_above_hull_meV_per_atom": 0, "magnetic_order": "none"}, "run_times": {"this_property": ["Our DFT code, r²SCAN+rVV10 single point with Bader charges (12 atoms, 96 k-points): 28 s on 4 vCPUs (AMD EPYC)."]}}